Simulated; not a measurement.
{"step": "O–H → H on another O, sought towards the channel's middle, in a cell of charge +1", "site": "one of the stack's own O atoms", "place": "6.7 Å into the amorphous InGaZn₄O₇ from interface 2, amorphous InGaZn₄O₇ over amorphous Al₂O₃", "stack": "amorphous Al₂O₃ on amorphous InGaZn₄O₇", "series": ["a proton's hop in amorphous InGaZn₄O₇, towards the channel's middle, in a stack of amorphous Al₂O₃ on amorphous InGaZn₄O₇, by its depth at interface 2, amorphous InGaZn₄O₇ over amorphous Al₂O₃"], "model": "The clean cell has 273 atoms and is 11.0 × 11.0 Å in the plane. It repeats 14 Å of amorphous InGaZn₄O₇ and 11 Å of amorphous Al₂O₃, with no vacuum. The periodic stack has 14 Å of amorphous InGaZn₄O₇ and 11 Å of amorphous Al₂O₃, with two abrupt interfaces and no hydrogen. Both glasses were melted and quenched together, with walls to keep their cations from mixing, on the learned potential NEP89, and then annealed on the learned potential PET-MAD, while a restraint kept the layers from polarising along the normal. This one was chosen from 10 that r²SCAN relaxed, by their energies, gaps, built-in fields and odd coordinations. r²SCAN aged it by keeping whichever of 490 local disturbances lowered it, and relaxed its atoms and its period at a fixed area. The disorder of so small a cell leaves a built-in field of about 0.6 V/nm in the amorphous Al₂O₃, in r²SCAN. It is one model of many possible local structures.", "method": "Plane-wave PAW DFT in our DFT code, with waves that fade out about a cutoff of 510 eV and end at 561, the one k-point (¼, ¼, ¼) and 0.01 eV of Gaussian smearing. A model of springs sketched routes for this step, with its possible partners and the sides from which they meet. A learned potential followed those, and proposed 3 routes. The meta-GGA r²SCAN took a single point at each one's top, and relaxed the ends of each, with all atoms free in a fixed lattice. It ran a climbing-image nudged elastic band of five inner images on 2 of them, and the one with about the lowest top is given, with a preference for the named bonds and for low ends. The screened hybrid HSE06 then relaxed that route's ends and band again. The values in the double range-separated hybrid HISS are single points on HSE06's structures. A charge's periodic images are removed by this study's own solution of Komsa and Pasquarello's model for layered dielectrics. A band edge is the bulk's in the same functional, lined up by the potential in its layer. Every functional's start, top and end were solved with a search for lower electronic states. This is one step at one site of one model, and another mechanism can be lower. The energies have no vibrations, tunnelling or temperature.", "known_errors": "Against 10 measured activation energies of H₂'s reaction with dangling bonds and of the H's loss, with zero-point terms, HSE06 was 0.35 eV off on average (16% of their size). That missed our marks, but beat predicting no change between like cases. The others' mean misses were: HISS 0.36 eV (17%), r²SCAN 0.39 eV (18%). At the Si and Ge of a channel, its barriers counted from H₂ in the gas were on average 0.33 eV too low (21%), and its energies to free an H atom 0.48 eV too high (18%). Some of the measured barriers count from H₂ dissolved in the oxide, which could move that first error by 0.1 eV (6%) either way. Those are all in Si, SiGe, SiC or SiO₂, and no other material's, passivant's or step's energy was checked. In 162 cases drawn at random, a wider search from another seed found a top over 0.1 eV lower in r²SCAN for 11, by up to 1.05 eV (65% of its barrier). In 124 cases, VASP's r²SCAN barrier on the same structures differed by 0.01 eV on average (0.9%).", "notes": ["In r²SCAN another route's end, with the products placed otherwise, lies 0.71 eV under this one's, so the barrier from there is that much higher.", "The two paths differ in whether Zn40–O136 changes, so some of the functionals' spread may come from that."], "conventions": "The reaction energy is the end's less the start's. Each is this route's own local minimum, with the reactants or the products side by side, and their lowest form can lie well under it. Atoms keep their numbers in the clean stack, but for added ones and the site's own H, which follow those, and z runs across the layers. Each near atom is given in one periodic image, so a bond may cross the cell's edge. An IAO charge is an atom's charge in our DFT code's intrinsic atomic orbitals. This thin cell's gap is wider than the bulk's, so it can hold a carrier on atoms that it would leave in a thick layer.", "bonds_in_HSE06": {"broken": ["Ga9–O104", "Zn53–O119", "O71–H274"], "formed": ["Zn53–O255", "Zn57–O253", "O119–H274"]}, "barrier_eV": {"HSE06": 0.8, "HISS": 0.71, "r²SCAN": 0.88}, "reverse_barrier_eV": {"HSE06": 0.55, "HISS": 0.54, "r²SCAN": 0.59}, "reaction_energy_eV": {"HSE06": 0.25, "HISS": 0.17, "r²SCAN": 0.29}, "agreement_of_the_functionals": {"spread_of_the_barrier": "0.17 eV, or 21% of HSE06's barrier", "all_give_the_reaction_energy_one_sign": true}, "paths": {"HSE06": {"distance_along_it_angstrom": [0.0, 0.85, 1.73, 2.55, 3.1, 3.79, 4.36], "uncorrected_energy_eV": [0.0, 0.1, 0.35, 0.83, 0.39, 0.27, 0.27], "lengths_angstrom": {"Ga9–O104": [2.19, 2.51, 2.68, 2.7, 2.69, 2.66, 2.63], "Zn53–O119": [2.2, 2.83, 3.52, 4.05, 4.04, 4.05, 3.97], "Zn53–O255": [3.08, 2.51, 2.2, 2.17, 2.17, 2.19, 2.19], "Zn57–O253": [3.22, 3.23, 3.1, 3.0, 2.91, 2.55, 2.28], "O71–H274": [0.99, 0.99, 0.97, 1.21, 1.79, 2.16, 2.26], "O119–H274": [2.85, 2.75, 2.2, 1.23, 0.98, 0.97, 0.97]}}, "r²SCAN": {"distance_along_it_angstrom": [0.0, 0.8, 1.62, 2.46, 3.03, 3.69, 4.34], "uncorrected_energy_eV": [0.0, 0.14, 0.42, 0.91, 0.48, 0.34, 0.31], "lengths_angstrom": {"Ga9–O104": [2.15, 2.44, 2.63, 2.64, 2.64, 2.6, 2.53], "Zn40–O136": [2.56, 2.55, 2.52, 2.53, 2.49, 2.41, 2.25], "Zn53–O119": [2.16, 2.71, 3.44, 3.99, 3.98, 3.98, 3.88], "Zn53–O255": [3.08, 2.58, 2.22, 2.17, 2.18, 2.19, 2.2], "Zn57–O253": [3.26, 3.28, 3.15, 3.01, 2.94, 2.54, 2.19], "O71–H274": [1.0, 0.99, 0.98, 1.22, 1.81, 2.15, 2.38], "O119–H274": [2.86, 2.78, 2.22, 1.24, 0.99, 0.98, 0.97]}}}, "hydrogen's_vibrations_in_r²SCAN": {"moving_atoms_with_all_others_held": ["H274"], "harmonic_modes_per_cm": {"start": [882, 1225, 2893], "top": ["1000i", 1247, 1721], "end": [785, 978, 3509]}, "zero_point_energy_to_add_eV": {"barrier": {"H": -0.126, "D": -0.089}, "reverse_barrier": {"H": -0.143, "D": -0.101}, "reaction_energy": {"H": 0.017, "D": 0.012}}}, "rates": {"about": "Estimates as (kT/h) exp(−barrier/kT), with any zero-point term above, and with no entropy or tunnelling. They are for atoms that already lie as at that end, so the supply of a reactant isn't in them. A barrier under 0.15 eV has none, nor has a path with no top between its ends, or an end that is held or that lies over a dip. The isotope ratio is from the harmonic partition functions of the modes above. An error of 0.1 eV is a factor of 18 at 125 °C, and of 6 at 400 °C.", "forward at 125 °C": {"log10_per_second": {"HSE06": 4.4, "HISS": 5.5, "r²SCAN": 3.4}, "spread_in_decades": 2.1, "rate_over_that_with_D_for_every_moving_H": 3.1}, "forward at 400 °C": {"log10_per_second": {"HSE06": 8.1, "HISS": 8.8, "r²SCAN": 7.5}, "spread_in_decades": 1.3, "rate_over_that_with_D_for_every_moving_H": 2.1}, "reverse at 125 °C": {"log10_per_second": {"HSE06": 7.8, "HISS": 7.9, "r²SCAN": 7.3}, "spread_in_decades": 0.6, "rate_over_that_with_D_for_every_moving_H": 3.7}, "reverse at 400 °C": {"log10_per_second": {"HSE06": 10.1, "HISS": 10.2, "r²SCAN": 9.8}, "spread_in_decades": 0.4, "rate_over_that_with_D_for_every_moving_H": 2.4}}, "electrons_in_HSE06": {"gap of amorphous InGaZn₄O₇, eV": 2.47, "start": {"iao_charges": {"H274": 0.36, "O71": -0.82, "O119": -1.13}}, "top": {"iao_charges": {"H274": 0.37, "O71": -0.93, "O119": -1.03}}, "end": {"iao_charges": {"H274": 0.38, "O71": -0.97, "O119": -0.89}}}, "ends_in_HSE06": {"start": [{"atom": "H274", "bonds_angstrom": {"O71": 0.994}}, {"atom": "O71", "bonds_angstrom": {"H274": 0.994, "Ga2": 1.953, "Zn56": 2.122, "In18": 2.247}, "bond_angles_degrees": [85.1, 100.5, 107.5, 118.8, 119.6, 121.9]}, {"atom": "O119", "bonds_angstrom": {"Ga2": 1.797, "Zn51": 1.953, "Zn57": 2.05, "Zn53": 2.199}, "bond_angles_degrees": [92.9, 103.1, 107.6, 111.7, 119.4, 120.7]}], "end": [{"atom": "H274", "bonds_angstrom": {"O119": 0.97}}, {"atom": "O71", "bonds_angstrom": {"Ga2": 1.872, "Zn56": 1.934, "In18": 2.094}, "bond_angles_degrees": [89.3, 115.9, 131.2]}, {"atom": "O119", "bonds_angstrom": {"H274": 0.97, "Ga2": 1.849, "Zn51": 1.932, "Zn57": 2.197}, "bond_angles_degrees": [85.2, 87.4, 96.1, 115.6, 119.5, 124.9]}]}, "near_atoms_in_HSE06_angstrom": {"start": {"H274": [0.27, -0.43, -0.57], "O71": [-0.63, -0.76, -0.32], "O119": [0.62, 0.72, 2.01], "Ga2": [-0.54, -0.59, 1.62], "O86": [1.86, 0.16, -1.09], "Zn51": [2.16, 0.71, 0.8], "In18": [-2.13, 0.48, -1.45], "Zn57": [-0.21, 2.36, 1.11], "O105": [-1.98, 1.73, 0.26], "In16": [1.04, -0.57, -2.86], "Zn56": [-0.94, -2.83, 0.05], "O99": [-0.55, 1.01, -2.74], "O121": [0.04, -2.32, 1.81], "O208": [-2.16, -0.39, 2.35], "O106": [0.72, 3.29, -0.28], "Zn35": [0.09, 2.88, -2.05], "O83": [-0.35, -2.0, -3.37], "O125": [-2.78, -2.9, 0.49], "O103": [3.07, 2.32, 1.41], "O91": [-0.19, 3.32, 2.71], "O224": [-3.27, -0.99, -2.43], "O143": [1.16, -1.25, 4.33], "Zn53": [0.95, 0.69, 4.19], "O253": [-1.79, 5.07, 0.38], "O78": [-0.82, 1.36, 4.93], "O255": [0.21, 0.02, 7.1], "Ga9": [-3.34, -2.44, 6.02], "O104": [-2.99, -0.68, 7.27]}, "top, those over 0.1 Å from the start": {"H274": [0.0, 0.0, 0.0], "O71": [-0.79, -0.81, -0.42], "O119": [0.45, 0.59, 0.98], "Ga2": [-0.59, -0.7, 1.68], "O86": [2.18, 0.18, -1.2], "Zn51": [2.29, 0.79, 0.66], "Zn57": [-0.32, 2.43, 1.01], "O105": [-2.09, 1.78, 0.24], "In16": [1.0, -0.56, -2.7], "Zn56": [-1.03, -2.75, -0.11], "O121": [-0.03, -2.4, 1.8], "O208": [-2.02, -0.21, 2.54], "O91": [-0.09, 3.08, 2.76], "O143": [1.11, -1.26, 4.24], "Zn53": [0.94, 0.5, 5.0], "O253": [-1.78, 4.99, 0.45], "O78": [-0.88, 1.32, 5.1], "O255": [0.33, 0.06, 7.03], "Ga9": [-3.36, -2.65, 5.89], "O104": [-2.73, -0.45, 7.31]}, "end, those over 0.1 Å from the start": {"H274": [0.28, 0.84, 0.11], "O71": [-0.95, -0.94, -0.52], "O119": [0.38, 0.8, 1.08], "Ga2": [-0.68, -0.69, 1.32], "O86": [2.08, 0.19, -1.1], "Zn51": [2.29, 0.77, 0.79], "In18": [-2.23, 0.43, -1.45], "Zn57": [-0.55, 2.79, 1.08], "O105": [-2.1, 1.77, 0.22], "In16": [0.92, -0.57, -2.61], "Zn56": [-1.13, -2.84, -0.21], "O125": [-2.89, -3.09, 0.5], "O91": [-0.01, 3.12, 2.84], "O224": [-3.38, -1.01, -2.51], "Zn53": [0.97, 0.5, 4.99], "O253": [-1.65, 4.73, 0.6], "O78": [-0.86, 1.29, 5.07], "O255": [0.34, 0.06, 7.04], "Ga9": [-3.31, -2.62, 5.88], "O104": [-2.72, -0.49, 7.31]}}, "other_routes_in_r²SCAN": ["Its top lies 0.35 eV over the given one's."], "run_times": ["r²SCAN relaxation in our DFT code (273 atoms): 41 s on 16 vCPUs (AMD EPYC).", "r²SCAN single point with a search for lower states in our DFT code, 4 runs (273 to 274 atoms): 156 to 255 s each on 16 vCPUs (AMD EPYC).", "sketches of the reaction's routes from a model of springs: 8 s on 2 vCPUs (AMD EPYC).", "searches for saddles and their ends with a learned potential, and not DFT (274 atoms): 37 s on one shared H100.", "r²SCAN single point in our DFT code, 3 runs (274 atoms): 50 to 69 s each on 16 vCPUs (AMD EPYC).", "r²SCAN relaxation of a reaction's end in our DFT code, 6 runs (274 atoms): 122 to 192 s each on 16 vCPUs (AMD EPYC).", "r²SCAN elastic band in our DFT code, 2 runs (274 atoms): 817 to 971 s each on 16 vCPUs (AMD EPYC).", "HSE06 relaxation in our DFT code (273 atoms): 400 s on 16 vCPUs (AMD EPYC).", "HSE06 single point with a search for lower states in our DFT code (273 atoms): 607 s on 32 vCPUs (AMD EPYC).", "HSE06 relaxation of a reaction's end in our DFT code, 2 runs (274 atoms): 15 to 18 s each on one H200.", "HSE06 elastic band in our DFT code (274 atoms): 90 s on one H100.", "HSE06 single point with a search for lower states in our DFT code, 2 runs (274 atoms): 40 to 44 s each on one H100.", "HSE06 single point with a search for lower states in our DFT code (274 atoms): 35 s on one H200.", "HISS single point with a search for lower states in our DFT code, 2 runs (274 atoms): 55 to 61 s each on one H200.", "HISS single point with a search for lower states in our DFT code (273 atoms): 625 s on 32 vCPUs (AMD EPYC).", "HISS single point with a search for lower states in our DFT code (274 atoms): 65 s on one H100.", "r²SCAN displacements of hydrogen in our DFT code, 3 runs (274 atoms): 215 to 238 s each on 16 vCPUs (AMD EPYC)."]}